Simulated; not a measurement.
{"formula": "Zr4N5", "space_group": "I4/m", "property": "relaxed structure and formation energy", "method": {"name": "r²SCAN", "program": "dft", "known_error": "On compounds other than oxides and halides in our tests, it missed measured formation enthalpies by 0.06 eV per atom and volumes by 1.6% on average. Its competing phases and elements may have used any of our builds. Put on one zero, their energies agreed within 0.13 meV per atom in nine of ten, but about one magnetic run in fifty ended in another state."}, "notes": ["A learned potential took the relaxation's first steps, and DFT finished it. No distortion of lower symmetry was looked for, except any that an order of spins or orbitals brings, so the crystal may be unstable against one.", "The hull is built from a list of measured and predicted phases of these elements, in the same method. Most of those were relaxed by a learned potential and then loosely by DFT, which in a few left the potential's cell as it was.", "In our tests the cohesive energies of 22 transition metals missed by 0.4 eV per atom on average, and a compound carries its elements' errors in proportion.", "The states at the Fermi level are averaged over about 0.1 eV.", "A label such as N1 counts that element's sites, in the structure's order.", "The formation energy is relative to ω-Zr (lower in r²SCAN than its usual form) and N₂ molecules."], "structure": {"cell": {"a": 7.255, "c": 4.463}, "sites": [["Zr", "8h", 0.1025, 0.2894, 0], ["N", "2a", 0, 0, 0], ["N", "8h", 0.1814, 0.6106, 0]], "relaxed_in": "r²SCAN", "before_relaxation": {"source": "a calculated one from the Alexandria database", "space_group": "I4/m", "cell": {"a": 7.292, "c": 4.504}, "sites": [["Zr", "8h", 0.1027, 0.2899, 0], ["N", "2a", 0, 0, 0], ["N", "8h", 0.1829, 0.6096, 0]]}}, "values": {"formation_energy_eV_per_atom": -1.788, "energy_above_hull_meV_per_atom": 56, "cohesive_energy_eV_per_atom": 6.98, "band_gap_eV": 0.0, "states_at_fermi_level_per_eV_per_atom": 0.19, "unenhanced_sommerfeld_coefficient_mJ_per_K2_per_mol_of_atoms": 0.45, "density_g_per_cm3": 6.15, "volume_Å3_per_atom": 13.05, "magnetic_order": "none", "dimensions_of_bonding": 3, "is_polar": false, "nearest_neighbours_Å": {"Zr–N": 2.18}, "neighbours": {"Zr": "6 N at 2.18 to 2.40 Å and 9 Zr at 3.14 to 3.40 Å [ZrN₆ octahedron, angles 84 to 97°]", "N1": "4 Zr at 2.23 Å", "N2": "5 Zr at 2.18 to 2.40 Å"}, "lowest_mixture_of_other_formulas": [{"formula": "Zr3N4", "space_group": "Pnma", "share_of_atoms": 0.583, "formation_energy_eV_per_atom": -1.806, "structure_is_from": "the Materials Project"}, {"formula": "Zr7N8", "space_group": "P-1", "share_of_atoms": 0.417, "formation_energy_eV_per_atom": -1.885, "structure_is_from": "OQMD"}], "energy_above_that_mixture_meV_per_atom": 51}, "notes_on_the_results": {"notes": ["Through its 6 N, Zr shares edges with 9 Zr, and corners with 5 Zr (Zr–N–Zr 169 to 180°).", "The crystal lies 56 meV per atom above another structure of this formula, one from OQMD in space group C2/m. That structure has a formation energy of −1.844 eV per atom and 13.2 Å³ per atom, and is listed with 9 atoms in its primitive cell. On its own mesh of k-points, that structure's gap is zero in r²SCAN.", "No lower state came from starting with parallel spins."]}, "run_times": {"relaxation_and_ground_state": ["The learned potential PET-MAD, first guess at the structure, which DFT may not use (9 atoms): 12 s on 4 vCPUs (Intel Xeon).", "r²SCAN single point, 5 runs (9 atoms): from 6 s (256 k-points, light settings) to 13 s (768 k-points) on 4 vCPUs (AMD EPYC), summing to 52 s.", "r²SCAN relaxation, 2 runs (9 atoms): 6 s (320 k-points, 6 steps) and 9 s (768 k-points, 5 steps) on 16 vCPUs (AMD EPYC).", "r²SCAN single point with band energies (9 atoms, 360 k-points, bands at 282 k-points): 11 s on 16 vCPUs (AMD EPYC).", "Together these used 11 vCPU-minutes."]}}